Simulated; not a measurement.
{"formula": "Hf2Ni2Rh4B", "space_group": "I4/mmm", "property": "plasma frequency and Fermi velocity", "method": {"name": "r²SCAN", "program": "The DFT code and BoltzTraP2 26.3.1", "known_error": "In our tests on 28 metals, its plasma frequencies missed the measured ones by 13% in the median and were mostly too high, most of all in the magnets Fe and FeSn, at 1.7 and 2.6 times the measured."}, "notes": ["BoltzTraP2 interpolated the bands from 405 irreducible k-points. The sums over the Fermi surface are at 300 K, without spin–orbit coupling. The plasma frequency is Drude's, unscreened. All electrons are taken to have one mean free path λ, which isn't calculated. Correlations that make electrons heavier are left out.", "These are the figures of the magnetic order that is given, and can change much with that order."], "caution": "The crystal's structure or ground state is in some doubt; see the notes after the results.", "values": {"plasma_frequency_eV": 3.07, "rms_fermi_velocity_1e5_m_per_s": 2.96, "resistivity_times_mean_free_path_1e-16_ohm_m2": 18.1, "lowest_plasma_frequency_eV": 2.62, "highest_plasma_frequency_eV": 3.27, "resistivity_times_mean_free_path_along_best_axis_1e-16_ohm_m2": 16.2, "resistivity_times_mean_free_path_along_worst_axis_1e-16_ohm_m2": 23.5, "spin_polarisation_of_current_percent": -8}, "structure": {"cell": {"a": 5.646, "c": 7.597}, "sites": [["Hf", "4d", 0, 0.5, 0.25], ["Ni", "4e", 0, 0, 0.2582], ["Rh", "8h", 0.2566, 0.2566, 0], ["B", "2a", 0, 0, 0]], "relaxed_in": "r²SCAN", "starting_structure": "a calculated one from the Alexandria database"}, "ground_state": {"method": "r²SCAN", "program": "dft", "energy_above_hull_meV_per_atom": 0, "magnetic_order": "ferromagnetic"}, "notes_on_the_results": {"notes": ["The plasma frequency is 3.27 eV in the ab plane and 2.62 along c, with a root mean square of 3.07.", "The resistivity times λ is 16.2 × 10⁻¹⁶ Ω m² in the ab plane and 23.5 along c, with a harmonic mean of 18.1.", "The mean plasma frequency is 2.09 eV for the majority spin and 2.25 eV for the minority spin, which add in squares. In these sums the two spins have 0.09 and 0.47 states per eV and atom, with root-mean-square velocities of 5.08 and 2.36 × 10⁵ m/s. With one relaxation time, the current's spin polarisation is 8%, in favour of the minority spin.", "The remaining notes are on the crystal's structure and ground state.", "DFT often gives a metal weak moments that the real one lacks, so this one's may not be real."]}, "run_times": {"this_property": ["r²SCAN single point with band energies, 5 runs (9 atoms, 9×9×9 k-mesh, spin-polarised): from 15 s (bands at 66 k-points) to 27 s (bands at 320 k-points) on 16 vCPUs (AMD EPYC), summing to 1.9 min.", "BoltzTraP2, band interpolation and Boltzmann transport, 3 runs (9 atoms, 18 bands): from 12 s (405 irreducible k-points) to 14 s (163 irreducible k-points) on 4 vCPUs (AMD EPYC), summing to 40 s.", "Together these used 32 vCPU-minutes."]}}